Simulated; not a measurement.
{"molecule": "Zn(OH)(iPr-amd)", "what": "The cross section and rate for the ionisation of (N,N'-diisopropylacetamidinato)(hydroxo)zinc by electrons, with its polarisability, in the gas", "formula": "C8H18N2OZn", "ligands": {"OH": "hydroxo", "iPr-amd": "N,N'-diisopropylacetamidinato"}, "about": "Each species is calculated as one molecule in vacuum, in its lowest form found. Molecules are chosen to fill series, and some have never been made.", "series": ["The ions of M(OH)(iPr-amd), in the gas", "The ions of Zn(iPr-amd)X, in the gas", "The ions of Zn(OH)X, in the gas"], "method": {"structure": "The lowest form found of the neutral, a singlet, from starts that the learned potential OrbMol-v2 proposed. It was relaxed in ωB97X-D3(BJ), in PySCF.", "cross_section": "The binary-encounter-Bethe (BEB) model of Kim and Rudd (Phys. Rev. A 50, 3954), a formula with no fitted constant, on the binding and kinetic energies of Hartree–Fock orbitals from PySCF 2.15.1. Those are in def2-TZVP. The level with the largest share (100%) of the orbital that ωB97X-D3(BJ)'s ion lacks is moved to ωB97M-V's vertical ionisation energy, as is any that lies above that, and the others keep Hartree–Fock's energies, which are often too deep. The rates depend strongly on those levels, so they're rougher than the peak. It's the total over all the ions that a collision gives, but leaves out excitation followed by autoionisation. Orbitals of like energies are listed together. Atoms beyond Ne have that basis uncontracted, and SBKJC core potentials, after Huo and Kim (Chem. Phys. Lett. 319, 576). Ionisation from those cores is left out.", "on_G₀W₀'s_levels": "The same sum, on ωB97X-D3(BJ)'s orbitals in that basis, with their binding energies from PySCF's G₀W₀ (density-fitted, by analytic continuation), and with no level moved. Each estimates a band of the photoelectron spectrum, without spin–orbit coupling, though beyond about 20 eV a real band often breaks up into satellites. Levels that DFT puts deeper than 40 eV only keep DFT's energies, and are marked so. A level's make-up is Löwdin's, in the free atoms' orbitals.", "dipole_and_polarisability": "ωB97M-V without its VV10 term, in PySCF, with all electrons in x2c-TZVPPall and diffuse functions. The polarisability is the electronic part alone, from the dipole in small static fields."}, "checks_against_measurements": ["On 13 measured peak cross sections of main-group molecules (etchants, CO2 and halides of Si, Ga, Ge and Sn), BEB on Hartree–Fock's levels is off by a mean of 1.54 Å² (20.6%), and it misses the limits that were set beforehand (20% in values, 50% in their differences, and 85% of those with the right sign). Its mean signed error is -9.8%, and its largest is 3.71 Å². Its differences between related molecules are 38% off, and 10 of the 11 that are clearly not zero have the right sign. On those 13, BEB on G₀W₀'s levels is off by 22.7%, and misses the limits too. On 7 more (alcohols, oxides of nitrogen and C2H2), which are too few to judge, the two are off by 12.5% and 20.6%, or 16.1% and 19.5% with a rough value for SiMe4.", "The rates, and the cross sections away from the peak, aren't checked.", "On 240 measured photoelectron bands up to 20 eV, of 50 small closed-shell molecules with no metal (matched in order), G₀W₀ is off by a mean of 0.24 eV (1.6%) and at most 1.0 eV, which passes the limit of 3% that was set beforehand. On 58 measured first bands of closed shells, many with heavy atoms, G₀W₀ is off by a mean of 0.15 eV (1.3%) and at most 0.5 eV, which passes the limit of 3% that was set beforehand. Radicals' aren't checked.", "On 16 measured polarisabilities (of hydrides, halides, three metallocenes and OsO4), ωB97M-V is off by a mean of 0.31 Å³ (3.6%), which passes the limit of 6% that was set beforehand, as do its trends. It had no case like this one, so this counts as unchecked."], "vertical_ionisation_energy_eV": {"ωB97M-V": 7.63, "PBE0-D3(BJ)": 7.47, "r²SCAN-D4": 7.39, "B2GP-PLYP-D3(BJ)": 7.69}, "Hartree–Fock_orbitals_[binding_eV,kinetic_eV,electrons]": [[8.7, 47.4, 2, "moved to the ionisation energy"], [11.3, 61.1, 2], [11.5, 51.2, 2], [11.6, 62.8, 2], [12.3, 37.5, 2], [12.5, 51.5, 2], [13.1, 38.3, 2], [13.5, 32.9, 4], [13.7, 32.3, 2], [13.9, 36.5, 2], [14.6, 28.9, 6], [15.2, 29.9, 2], [15.5, 33.2, 2], [15.6, 63.5, 2], [15.8, 30.2, 2], [16.5, 28.3, 4], [16.9, 29.7, 2], [17.8, 44.2, 2], [18.5, 35.6, 2], [19.5, 54.1, 2], [20.7, 176.5, 2], [20.8, 258.5, 4], [20.8, 296.3, 4], [21.5, 162.5, 2], [22.9, 45.1, 2], [25.3, 35.0, 4], [27.1, 37.5, 2], [27.3, 43.4, 2], [28.9, 37.8, 2], [31.8, 47.0, 2], [33.5, 73.4, 2], [34.6, 48.7, 2], [105.3, 151.0, 6], [157.5, 79.1, 2], [306.0, 435.9, 16], [422.6, 601.8, 4], [557.4, 794.5, 2]], "BEB_cross_section_Å²": {"8 eV": 0.068, "10 eV": 0.462, "12 eV": 0.929, "15 eV": 2.83, "20 eV": 8.36, "30 eV": 17.2, "50 eV": 25.3, "70 eV": 27.5, "100 eV": 27.4, "200 eV": 22.6, "500 eV": 13.8, "1000 eV": 8.54}, "its_peak": {"eV": 82, "Å²": 27.7}, "BEB_rate_coefficient_for_Maxwellian_electrons_m³_per_s": {"kT = 2 eV": {"value": 6.7e-16, "with_the_methods'_highest_and_lowest_ionisation_energies": [6.6e-16, 7.6e-16]}, "kT = 3 eV": {"value": 4.8e-15, "with_the_methods'_highest_and_lowest_ionisation_energies": [4.7e-15, 5.1e-15]}, "kT = 5 eV": {"value": 3.1e-14, "with_the_methods'_highest_and_lowest_ionisation_energies": [3.1e-14, 3.2e-14]}, "kT = 10 eV": {"value": 1.7e-13, "with_the_methods'_highest_and_lowest_ionisation_energies": [1.7e-13, 1.7e-13]}}, "on_G₀W₀'s_levels": {"G₀W₀_levels_[binding_eV,kinetic_eV,electrons,make-up]": [[7.9, 50.6, 2, "84% N 2p"], [10.0, 78.9, 2, "38% O 2p, 33% N 2p"], [10.1, 70.3, 2, "91% O 2p"], [10.3, 62.3, 2, "41% N 2p, 25% O 2p"], [11.4, 39.2, 2, "59% C 2p, 20% N 2p"], [11.4, 47.0, 2, "27% O 2p, 21% N 2p"], [12.2, 41.3, 2, "62% C 2p, 25% H 1s"], [12.6, 34.4, 6, "55% C 2p, 30% H 1s"], [13.0, 39.2, 2, "47% C 2p, 32% H 1s"], [13.7, 37.2, 2, "53% C 2p, 33% H 1s"], [13.8, 29.7, 4, "57% C 2p, 36% H 1s"], [14.1, 108.0, 2, "42% O 2p, 21% Zn 3d"], [14.3, 33.6, 4, "64% C 2p, 26% H 1s"], [14.8, 36.1, 2, "58% C 2p, 31% H 1s"], [15.3, 33.8, 4, "64% C 2p, 24% H 1s"], [15.5, 84.8, 2, "48% C 2p, 20% Zn 3d"], [15.8, 169.9, 2, "49% Zn 3d, 25% C 2p"], [16.2, 226.5, 2, "73% Zn 3d"], [16.2, 295.0, 4, "97% Zn 3d"], [16.4, 189.3, 2, "60% Zn 3d"], [16.9, 113.5, 2, "32% C 2p, 31% Zn 3d"], [17.0, 59.2, 2, "47% C 2p, 24% N 2p"], [17.6, 46.1, 2, "40% C 2p"], [18.9, 43.1, 2, "30% C 2p, 28% H 1s"], [20.3, 41.8, 2, "29% C 2s, 23% N 2p"], [22.4, 35.8, 4, "48% C 2s, 33% H 1s"], [23.6, 41.1, 4, "40% C 2s, 23% H 1s"], [25.1, 38.8, 2, "59% C 2s"], [26.9, 47.0, 2, "34% N 2s, 30% C 2s"], [28.8, 73.9, 2, "76% O 2s"], [29.1, 49.2, 2, "40% N 2s, 35% C 2s"], [89.6, 150.3, 6, "100% Zn 3p", "DFT's"], [136.9, 78.7, 2, "99% Zn 3s", "DFT's"], [280.0, 435.5, 16, "99% C 1s", "DFT's"], [391.6, 601.3, 4, "100% N 1s", "DFT's"], [521.3, 793.9, 2, "100% O 1s", "DFT's"]], "BEB_cross_section_Å²": {"8 eV": 0.0169, "10 eV": 0.363, "12 eV": 1.21, "15 eV": 3.98, "20 eV": 10.4, "30 eV": 20.0, "50 eV": 28.6, "70 eV": 30.8, "100 eV": 30.6, "200 eV": 25.3, "500 eV": 15.5, "1000 eV": 9.61}, "its_peak": {"eV": 80, "Å²": 31.0}, "BEB_rate_coefficient_for_Maxwellian_electrons_m³_per_s": {"kT = 2 eV": 7.9e-16, "kT = 3 eV": 5.9e-15, "kT = 5 eV": 3.8e-14, "kT = 10 eV": 2e-13}, "agreement": "Its first level, at 7.89 eV, is 3% above ωB97M-V's vertical ionisation energy. Its peak is 12% above that on Hartree–Fock's levels, and its rate at kT = 3 eV is 24% above theirs."}, "in_ωB97M-V": {"dipole_moment_D": 4.35, "mean_polarisability_Å³": 21.5}, "atoms_in_ωB97X-D3(BJ)_Å": "Zn 0.000 0.000 0.000; O 0.296 0.375 1.741; H 1.165 0.122 2.063; C -2.476 2.147 -2.434; C -2.656 0.765 -1.796; C -3.485 0.848 -0.516; N -1.375 0.165 -1.470; C -0.553 -0.427 -2.327; C -0.868 -0.689 -3.777; N 0.606 -0.760 -1.765; C 1.654 -1.523 -2.417; C 3.004 -1.075 -1.859; C 1.445 -3.028 -2.218; H -1.890 2.083 -3.364; H -3.449 2.607 -2.672; H -1.938 2.813 -1.740; H -3.202 0.119 -2.509; H -3.628 -0.153 -0.080; H -2.968 1.472 0.231; H -4.475 1.290 -0.711; H -0.211 -0.078 -4.415; H -0.683 -1.744 -4.026; H -1.910 -0.448 -4.020; H 1.651 -1.311 -3.502; H 3.043 -1.258 -0.772; H 3.834 -1.627 -2.327; H 3.158 0.002 -2.028; H 2.239 -3.613 -2.711; H 1.456 -3.270 -1.142; H 0.474 -3.353 -2.624", "run_times": ["ωB97X-D3(BJ) relaxations of a neutral species, with its vibrations, and its single points in four functionals and with spin–orbit coupling, and its ions at that structure, its Hartree–Fock orbitals and its dipole in small fields, in PySCF (30 atoms): 1,806 s on 16 vCPUs (AMD EPYC).", "ωB97X-D3(BJ) single points of a neutral and its cation, with the neutral's Hartree–Fock orbitals and G0W0 levels, in PySCF (30 atoms): 640 s on 16 vCPUs (AMD EPYC)."]}